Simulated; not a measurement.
{"formula": "Hf2Pd9Sn", "space_group": "P4/mmm", "property": "Bader charges", "method": {"name": "r²SCAN, with Bader's analysis of the density", "program": "our DFT code", "known_error": "In our tests on over 100 crystals, our DFT code's and VASP's mean charges of an element differed by 0.01 e in the median, and by about 0.3 e at most, in perchlorates, where our DFT code's match a calculation with all the electrons."}, "notes": ["Sites are numbered by element in the order of the structure's list, and are given only where an element's atoms differ by 0.05 e or more.", "A Bader charge is not an oxidation state: in a salt it's usually smaller, and in an alloy it also counts how the atoms share the space.", "Our own script averages the atoms' charges, and gives any maximum of the density on a bond between two like atoms of a non-metal or metalloid to those atoms.", "Electrons between the atoms, as in an electride, count as an atom's unless the density has a maximum there.", "The values leave out spin–orbit coupling."], "structure": {"cell": {"a": 3.985, "c": 11.98}, "sites": [["Hf", "2g", 0, 0, 0.3335], ["Pd", "1c", 0.5, 0.5, 0], ["Pd", "2e", 0, 0.5, 0.5], ["Pd", "2h", 0.5, 0.5, 0.3345], ["Pd", "4i", 0, 0.5, 0.1708], ["Sn", "1a", 0, 0, 0]], "relaxed_in": "r²SCAN", "starting_structure": "a calculated one from the Alexandria database"}, "values": {"mean_charges_e": {"Hf": 1.85, "Pd": -0.5, "Sn": 0.82}, "charges_of_unlike_sites_e": {"Pd1": -0.33, "Pd2": -0.61, "Pd3": -0.58, "Pd4": -0.45}, "mean_basin_volumes_Å3": {"Hf": 12.4, "Pd": 16.6, "Sn": 15.9}}, "ground_state": {"method": "r²SCAN", "program": "our DFT code", "energy_above_hull_meV_per_atom": 0, "magnetic_order": "none"}, "run_times": {"this_property": ["Our DFT code, r²SCAN single point with Bader charges (12 atoms, 486 k-points): 45 s on 4 vCPUs (AMD EPYC)."]}}